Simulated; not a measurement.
{"formula": "Dy2CoGa8", "space_group": "P4/mmm", "property": "surface energy and work function", "of": {"face": "(1 0 0)", "terminations": ["Dy2CoGa3, with 5 Ga at 2.10 Å beneath it as cut", "5 Ga, with Dy2CoGa3 at 2.10 Å beneath it as cut"]}, "method": {"name": "r²SCAN on a slab", "program": "our DFT code", "known_error": "In our r²SCAN tests, work functions were 0.2 eV too low on average and up to 0.7 (37 faces of 16 crystals), and five elements' mean surface energies within 21% of measurement; compounds' are untested."}, "notes": ["The slab has no spin, so any moment that Co would take up at the face is left out.", "The surface stress is rough: in our test on one face of a metal, it went from 0.8 to 1.9 N/m with the mesh and the thickness.", "The cut breaks 21.7 Ga–Ga (2.94 to 3.02 Å), 17.4 Dy–Ga (2.96 to 2.99 Å) and 4.3 Co–Ga (2.45 Å) bonds per nm², for the two new faces together.", "The slab's two sides differ, so its energy and stress are their means, and any pair of numbers is in the order of the terminations.", "The slab is bare and stoichiometric. A learned potential (PET-OMat) chose its cut and starting positions, from which r²SCAN relaxed it, with its middle held. A reconstruction may have been missed, and no other thickness was tried.", "The remaining notes are on the crystal's structure and ground state.", "Dy is calculated as trivalent, with its 4f electrons held in the core, so their moment and levels are left out. Its PAW file is pslibrary's, regenerated with an added f projector that was set by agreement with VASP.", "r²SCAN puts the magnetic metals Cr, Fe and Co too low in energy beside many of their compounds, so one that has been made can seem unstable, most of all where that element is among its competing phases."], "caution": "Some of these results are doubtful; see the notes after them.", "structure": {"cell": {"a": 4.195, "c": 10.99}, "sites": [["Dy", "2g", 0, 0, 0.3057], ["Co", "1a", 0, 0, 0], ["Ga", "2e", 0, 0.5, 0.5], ["Ga", "2h", 0.5, 0.5, 0.3025], ["Ga", "4i", 0, 0.5, 0.1156]], "relaxed_in": "r²SCAN", "starting_structure": "a calculated one from the Materials Project", "slab": {"atoms": 33, "thickness_A": 12.6, "surface_cell": {"a": 4.19, "b": 10.99, "gamma": 90.0}}}, "values": {"mean_surface_energy_J_per_m2": 1.11, "work_function_eV": [3.65, 4.55], "mean_tensile_surface_stress_averaged_over_directions_N_per_m": 2.0, "outer_atoms_move_out_from_slab_middle_A": [{"Dy": 0.04, "Co": -0.14, "Ga": {"least": -0.17, "greatest": 0.1}}, {"Ga": {"least": -0.06, "greatest": 0.25}}]}, "ground_state": {"method": "r²SCAN", "program": "our DFT code", "energy_above_hull_meV_per_atom": 14, "magnetic_order_without_4f_moments": "none"}, "notes_on_the_results": {"notes": ["Relaxing moves Ga atoms by up to 2.1 Å, so the values are of a face that has rearranged, and may no longer end as it was cut."]}, "run_times": {"this_property": ["The learned potential PET-OMat, first guess at the structure, which DFT may not use (11 atoms): 7 s on 4 vCPUs (Intel Xeon).", "The learned potential PET-OMat, screening and relaxations of candidate slabs, 3 runs (at most 112 atoms): from 73 s (1 face) to 5.3 min (12 faces) on 16 vCPUs (AMD EPYC), summing to 8.4 min.", "Our DFT code, r²SCAN relaxation in a fixed cell, 4 runs (cell with vacuum): from 46 s (22 atoms, 45 k-points, 6 steps) to 5.2 min (66 atoms, 20 k-points, 13 steps) on 16 vCPUs (AMD EPYC), summing to 8.7 min.", "Our DFT code, r²SCAN single point, 8 runs: from 16 s (11 atoms, 1,105 k-points) to 1.7 min (66 atoms, 35 k-points, cell with vacuum) on 16 vCPUs (AMD EPYC), summing to 6.2 min.", "Together these used 6.2 vCPU-hours.", "These runs were for 4 cuts of its faces together."]}}